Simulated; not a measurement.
{"title": "H₂(g) → H* + H*, at an adatom and the nearest rest atom (bare Al and bare Al) on AlN(0001)-2×2 with Al adatoms", "sort": "dissociative adsorption", "process": "epitaxy on AlN from the vapour, or its doping, pretreatment or contamination", "equation": "H₂(g) → H* + H*", "surface": "AlN(0001)-2×2 with Al adatoms: the face that ends in Al, with one adatom over a second-layer atom (the T4 site) and one rest atom in each 2×2 unit. It is clean. The site is an adatom and the nearest rest atom (Al and Al), which are bare. In the equation, * marks a group on the surface.", "molecules": ["hydrogen"], "series": [{"series": "dissociative adsorption, as the crystal changes (reaction: H₂(g) → H* + H*; face: (0001)-2×2 with metal adatoms; cover of the other sites: none; site: an adatom and the nearest rest atom)", "what_changes": "the crystal", "here": "AlN, at an adatom and the nearest rest atom (bare Al and bare Al)"}, {"series": "dissociative adsorption, as the reaction changes (crystal: AlN; face: (0001)-2×2 with metal adatoms; cover of the other sites: none; at an adatom and the nearest rest atom (bare Al and bare Al))", "what_changes": "the reaction", "here": "H₂(g) → H* + H*"}, {"series": "dissociative adsorption, as the face changes (reaction: H₂(g) → H* + H*; crystal: AlN; cover of the other sites: none)", "what_changes": "the face", "here": "(0001)-2×2 with metal adatoms, at an adatom and the nearest rest atom (bare Al and bare Al)"}], "method": {"slab": "The slab has 8 atomic layers, and was built at the bulk's r²SCAN+rVV10 lattice constants. Its lowest two layers are held, as is the underside's ending of H on three dangling bonds in four and BF₃ on the fourth. The top's reconstruction and cover were chosen, and weren't tested against others. For this record DFT relaxed all but the 45 held atoms of the slab's 120 (Al₅₁B₃N₄₈H₉F₉), in a periodic cell of 10.75 by 10.75 Å at 120° (1.00 nm²) that is 30 Å high. Any DFT that went into making the slab beforehand, as for its lattice constants, was done in our DFT code, another plane-wave PAW code.", "dft": "Plane-wave PAW DFT in VASP 6.6.1, with a cutoff of 500 eV, a 2×2 mesh of k-points shifted from Γ by 0.5 and 0.5 of a step, Gaussian smearing of 0.02 eV and a dipole correction. Each gas is one molecule in a box, at the same cutoff. The PAW datasets are VASP's Al, B_GW, F_GW_new, H_GW and N_GW_new, whose projectors are applied in real space on slabs. Structures were converged on r²SCAN+rVV10's own forces, to 0.03 eV/Å unless a doubt says otherwise, by our optimiser, in which a learned potential only chooses the next point. Each energy is then a single point from a fresh start, with its total moment held at a whole number. Where a closed shell on a slab had orbitals that polarise easily, or a narrow gap, a start with opposed moments was tried too, and a triplet if that won, if the gap was narrow or, in r²SCAN+rVV10, if one atom had filled and empty levels close together. A molecule with a small gap was tried at other total moments. Other methods began from r²SCAN+rVV10's moments, and on a slab kept an open shell's total. The lowest state is given, and that search can miss a lower one. The values in HSE06-D3(BJ), rev-vdW-DF2 and RPBE are such single points on r²SCAN+rVV10's structures, and not those methods' own minima or saddles. RPBE has no dispersion term, so can put a state that dispersion binds, as it does a large adsorbed molecule, far too high. Short launches in RPBE start each run, seed its spins, and print the charges of r²SCAN+rVV10's orbitals, which they then hold still. Their energies and forces, of which VASP can warn, aren't used.", "search": "Paths were searched with the potential PET-MAD (PET-MAD-S 1.6, learned from r²SCAN without spin), with D3(BJ) added. From 2 choices of reacting atoms it relaxed 97 poses with the bonds half made, tried to climb from 3 of them to saddles, and drove the bonds from 10 other starts, and found 12 paths, repeats included. The choices were of these sorts: H goes to the Al adatom and H to the Al rest atom; H goes to the Al rest atom and H to the Al adatom. 5 of the lowest paths were then tried in DFT. The record gives one that runs downhill from the gas if there is one, and otherwise the lowest, preferring those without side reactions. Each saddle has a negative curvature in DFT, and was followed down on both sides. A lower path, or another reaction altogether, may exist. Any barrier between the gas and the path's start wasn't searched for in DFT.", "zero_point_terms": "They are harmonic, from the vibrations of 10 atoms at and around the reacting bonds, with all the others held. Each is for r²SCAN+rVV10's own states, and needn't suit a method whose value is between others. DFT's are from central differences of 0.03 Å, which soften the turning of an X–H, so that a free H₂'s or HF's reads up to about 200i cm⁻¹. "}, "known_errors": ["This sort of step missed our check against measurements. Against 3 measured activation energies of hydrides' and HCl's sticking on Si(001) and Ge(001), with zero-point terms added and the lowest of our mechanisms for each, r²SCAN+rVV10 was off by 0.33 eV on average (98% of their mean size), and too low in each. On the same structures the error was 0.26 eV (77%) in HSE06-D3(BJ), 0.21 eV (62%) in rev-vdW-DF2, 0.19 eV (57%) in RPBE. An apparent activation energy of sticking is only a rough measure of the saddle's energy from the gas. These checks, and any counts of repeated searches, are from calculations in our DFT code, another code. On our DFT code's structures for 81 cases, VASP's barriers and energies differed from that code's by a mean 0.016 eV in r²SCAN+rVV10 (1.4% of their mean size), by 0.009 eV or less in HSE06-D3(BJ) and RPBE (under 1%), and by 0.031 eV in rev-vdW-DF2 (3%). In the 38 quickest of 64 cases that were repeated whole, r²SCAN+rVV10's values differed by a median 0.013 eV (1%). But three of those searches ended with another path or site, and had values up to fourfold, or 1.5 eV, apart.", "In 94 random steps of this kind, a second search with two to four times the tries found a path more than 0.1 eV lower, or one with no barrier, in 6, where barriers averaged 1.0 eV. Six slower ones hadn't ended, and neither search can find a mechanism that wasn't among its routes.", "In our DFT code, a finer k-mesh moved barriers and reaction energies by under 0.01 eV on average (under 1%), and by 0.17 eV at most.", "Energies are electronic ones, extrapolated to no smearing, with no zero-point, thermal or entropy terms and no spin–orbit coupling. They hold for this slab and coverage, and the slab's size wasn't varied for this case."], "reacting_bonds": {"site_and_mechanism": "H goes to the Al rest atom and H to the Al adatom", "bonds_to_form": ["H121–Al3", "H122–Al119"], "bonds_to_break": ["H121–H122"]}, "outcome": "One saddle was found on the path.", "values": [{"quantity": "barrier", "definition": "The energy of the saddle less that of the path's start.", "eV": {"r²SCAN+rVV10": 0.07, "HSE06-D3(BJ)": 0.13, "rev-vdW-DF2": 0.07, "RPBE": 0.1}, "agreement": "The slab's 3 methods with dispersion span 0.06 eV.", "zero_point_term_to_add_eV": {"r²SCAN+rVV10": -0.09}}, {"quantity": "saddle's energy from the gas", "definition": "The energy of the saddle less that of the reactants apart. It's negative where the saddle lies below the gas's level.", "eV": {"r²SCAN+rVV10": -0.24, "HSE06-D3(BJ)": -0.25, "rev-vdW-DF2": -0.16, "RPBE": 0.08}, "agreement": "The slab's 3 methods with dispersion agree on the sign, and span 0.09 eV, or 38% of r²SCAN+rVV10's value. RPBE, without dispersion, has the opposite sign to r²SCAN+rVV10.", "zero_point_term_to_add_eV": {"r²SCAN+rVV10": 0.04}}, {"quantity": "reverse barrier", "definition": "The energy of the saddle less that of the path's end.", "eV": {"r²SCAN+rVV10": 1.25, "HSE06-D3(BJ)": 1.32, "rev-vdW-DF2": 1.23, "RPBE": 1.16}, "agreement": "The slab's 3 methods with dispersion span 0.09 eV, or 7% of r²SCAN+rVV10's value.", "zero_point_term_to_add_eV": {"r²SCAN+rVV10": -0.09}}, {"quantity": "adsorption energy", "definition": "The energy of the path's start less that of the reactants apart. It's negative where the gas binds, before it reacts. Only places near the reacting sites were searched.", "eV": {"r²SCAN+rVV10": -0.31, "HSE06-D3(BJ)": -0.38, "rev-vdW-DF2": -0.22, "RPBE": -0.02}, "agreement": "The slab's 3 methods with dispersion agree on the sign, and span 0.16 eV, or 52% of r²SCAN+rVV10's value.", "zero_point_term_to_add_eV": {"r²SCAN+rVV10": 0.13}}, {"quantity": "reaction energy", "definition": "The energy of the path's end less that of the reactants apart. It's negative where the step releases energy. The product is the minimum in which this path ends, and may not be the lowest.", "eV": {"r²SCAN+rVV10": -1.49, "HSE06-D3(BJ)": -1.56, "rev-vdW-DF2": -1.39, "RPBE": -1.07}, "agreement": "The slab's 3 methods with dispersion agree on the sign, and span 0.17 eV, or 11% of r²SCAN+rVV10's value. RPBE, without dispersion, has the same sign as r²SCAN+rVV10.", "zero_point_term_to_add_eV": {"r²SCAN+rVV10": 0.14}}], "rate_constants": {"about": "log₁₀ of rates in s⁻¹ over one saddle at one site, by harmonic transition-state theory. Each takes its method's energies, and r²SCAN+rVV10's quantum vibrations of the atoms that the zero-point terms cover, with those under 50 cm⁻¹ raised to that. The spread is that of the methods with dispersion. It isn't the whole error, since tunnelling, other paths, anharmonic motion and the other atoms' entropy are left out. None is given where a barrier is too low for the theory, or from a molecule that the method binds by under 3kT. They haven't been checked against measurements, and aren't rates of growth or etching.", "tables": [{"of": "From the gas over the saddle. It's for a free site and an ideal gas at 1 Torr, and holds while adsorbed molecules mostly desorb again. None is given where they would mostly fill the site.", "rates": [{"celsius": 1100, "log10_per_second": {"r²SCAN+rVV10": 4.6, "HSE06-D3(BJ)": 4.7, "rev-vdW-DF2": 4.3, "RPBE": 3.5}, "spread_in_decades": 0.4}, {"celsius": 1350, "log10_per_second": {"r²SCAN+rVV10": 4.6, "HSE06-D3(BJ)": 4.6, "rev-vdW-DF2": 4.3, "RPBE": 3.6}, "spread_in_decades": 0.3}, {"celsius": 1600, "log10_per_second": {"r²SCAN+rVV10": 4.5, "HSE06-D3(BJ)": 4.5, "rev-vdW-DF2": 4.3, "RPBE": 3.6}, "spread_in_decades": 0.2}]}, {"of": "Backwards from the path's end over the saddle.", "rates": [{"celsius": 1100, "log10_per_second": {"r²SCAN+rVV10": 9.1, "HSE06-D3(BJ)": 8.8, "rev-vdW-DF2": 9.1, "RPBE": 9.4}, "spread_in_decades": 0.3}, {"celsius": 1350, "log10_per_second": {"r²SCAN+rVV10": 9.8, "HSE06-D3(BJ)": 9.6, "rev-vdW-DF2": 9.8, "RPBE": 10.1}, "spread_in_decades": 0.2}, {"celsius": 1600, "log10_per_second": {"r²SCAN+rVV10": 10.3, "HSE06-D3(BJ)": 10.1, "rev-vdW-DF2": 10.3, "RPBE": 10.5}, "spread_in_decades": 0.2}]}]}, "notes": ["HSE06-D3(BJ)'s exact exchange is on VASP's coarser grid (PRECFOCK = Fast). "], "states": {"about": "All of these are r²SCAN+rVV10's, unless a key names another method. An atom's number is its place in the cell, and a bonded neighbour is any atom within about 1.3 times the sum of the covalent radii, which at a saddle can be a mere contact. Energies count from the surface before the step, with any arriving gas far away. An imaginary wavenumber is from DFT's curvature along a direction that the optimiser's model gave, so its size is roughly a lower limit. Stiff vibrations are the harmonic ones above 1300 cm⁻¹, of the atoms around the reacting bonds alone. A slab's gap and edges are those of the whole thin slab at its k-points, surface states and underside included, so they aren't the material's own. Those points omit Γ, so they can overstate even the slab's gap, and serve only to compare states. Where a molecule has no bound empty level, its LUMO is a state of its box. The dipole is the whole cell's, and is positive where its positive end is on top. Bader's charges are from VASP's smooth valence density, in basins that critic2 found, and in tests lay up to 0.23 e from those of our DFT code (about 6% of Si's, and 10% of H's). Bader's charges are left out where their basins were doubtful, and on a slab with covalent bonds between like atoms, where their signs can mislead. Hirshfeld's are on another scale, and are usually several times smaller. ", "in_order": [{"state": "the surface before the step", "is": "a minimum", "bonded_neighbours_Å": {"Al3": "N17 1.86, N13 1.86, N15 1.86", "Al119": "Al4 2.53, Al6 2.53, Al1 2.53"}, "hirshfeld_charges_e": {"Al3": 0.49, "Al119": -0.02}, "gap_eV": {"r²SCAN+rVV10": 1.51, "HSE06-D3(BJ)": 1.88}, "band_edges_from_the_vacuum_eV": {"r²SCAN+rVV10": {"highest_filled": -4.51, "lowest_empty": -3.0}, "HSE06-D3(BJ)": {"highest_filled": -4.66, "lowest_empty": -2.78}}, "dipole_e_Å": 0.68}, {"state": "the arriving gas", "is": "a molecule of H₂", "lengths_Å": {"H121–H122": 0.74}, "stiff_vibrations_per_cm": [4395], "bonded_neighbours_Å": {"H121": "H122 0.74", "H122": "H121 0.74"}, "bader_charges_e": {"H121": 0.0, "H122": 0.0}, "hirshfeld_charges_e": {"H121": 0.0, "H122": 0.0}, "homo_lumo_gap_eV": {"r²SCAN+rVV10": 10.86, "HSE06-D3(BJ)": 11.46}}, {"state": "the path's start", "is": "a minimum", "energy_eV": -0.31, "lengths_Å": {"H121–Al3": 1.91, "H122–Al119": 2.92, "H121–H122": 0.79}, "stiff_vibrations_per_cm": [3521], "bonded_neighbours_Å": {"Al3": "N17 1.86, N13 1.86, N15 1.86, H121 1.91, H122 1.97", "Al119": "Al4 2.52, Al6 2.54, Al1 2.54", "H121": "H122 0.79, Al3 1.91", "H122": "H121 0.79, Al3 1.97"}, "hirshfeld_charges_e": {"Al3": 0.44, "Al119": -0.02, "H121": 0.02, "H122": 0.02}, "gap_eV": {"r²SCAN+rVV10": 1.46, "HSE06-D3(BJ)": 1.85}, "dipole_e_Å": 0.74, "other_bonds_since_the_reactants": "Al3–H122 formed"}, {"state": "the saddle", "is": "a saddle", "energy_eV": -0.24, "lengths_Å": {"H121–Al3": 1.71, "H122–Al119": 2.1, "H121–H122": 1.01}, "angles_deg": {"H122–H121–Al3": 103, "H121–H122–Al119": 169}, "imaginary_wavenumber_per_cm": 470, "stiff_vibrations_per_cm": [1585], "bonded_neighbours_Å": {"Al3": "H121 1.71, N15 1.90, N17 1.90, N13 1.91", "Al119": "Al4 2.54, Al6 2.56, Al1 2.56", "H121": "Al3 1.71", "H122": "none"}, "hirshfeld_charges_e": {"Al3": 0.39, "Al119": 0.03, "H121": -0.07, "H122": -0.02}, "gap_eV": {"r²SCAN+rVV10": 1.39, "HSE06-D3(BJ)": 1.78}, "dipole_e_Å": 0.74}, {"state": "the path's end", "is": "a minimum", "energy_eV": -1.49, "lengths_Å": {"H121–Al3": 1.58, "H122–Al119": 1.76, "H121–H122": 3.02}, "stiff_vibrations_per_cm": [1465, 1907], "bonded_neighbours_Å": {"Al3": "H121 1.58, N15 1.93, N13 1.94, N17 1.95", "Al119": "H122 1.76, Al4 2.52, Al1 2.53, Al6 2.81", "H121": "Al3 1.58", "H122": "Al6 1.72, Al119 1.76"}, "hirshfeld_charges_e": {"Al3": 0.33, "Al119": 0.14, "H121": -0.17, "H122": -0.11}, "gap_eV": {"r²SCAN+rVV10": 1.21, "HSE06-D3(BJ)": 1.62}, "dipole_e_Å": 0.7, "other_bonds_since_the_reactants": "Al6–H122 formed"}]}, "structures": {"about": "Positions in Å of the reacting groups and the atoms that hold them, with the vacuum along +z. The slab is periodic in its plane, so two bonded atoms may be printed a cell apart. The minima and saddles are r²SCAN+rVV10's.", "the path's start": "Al1 3.60 0.02 16.15; Al3 0.89 1.55 15.97; Al4 6.24 1.55 16.15; Al6 3.60 3.08 16.15; N13 1.80 -0.01 15.50; N15 -0.91 1.55 15.50; N17 1.80 3.11 15.50; Al119 4.49 1.55 17.96; H121 0.78 1.55 17.87; H122 1.58 1.55 17.81", "the saddle": "Al1 3.59 0.00 16.10; Al3 0.90 1.55 16.11; Al4 6.23 1.55 16.11; Al6 3.59 3.10 16.10; N13 1.80 -0.01 15.49; N15 -0.91 1.55 15.51; N17 1.80 3.11 15.50; Al119 4.47 1.55 17.94; H121 1.38 1.55 17.74; H122 2.39 1.55 17.68", "the path's end": "Al1 3.54 -0.01 16.09; Al3 0.88 1.55 16.23; Al4 6.30 1.59 16.10; Al6 3.57 3.09 16.02; N13 1.77 -0.01 15.49; N15 -0.92 1.55 15.52; N17 1.79 3.11 15.50; Al119 4.61 1.33 17.95; H121 1.02 1.56 17.81; H122 3.74 2.85 17.71"}, "run_times": ["relaxations with the learned potential PET-MAD and D3(BJ) (120 atoms): 44 s on 8 vCPUs (AMD EPYC).", "search for the step's paths with the learned potential PET-MAD and D3(BJ) (122 atoms): 2,318 s on 16 vCPUs (AMD EPYC).", "r²SCAN+rVV10 relaxation in VASP, with the learned potential PET-MAD choosing the steps, 4 runs (120 to 122 atoms): 931 to 1,497 s each on 32 vCPUs (AMD EPYC, Intel Xeon).", "r²SCAN+rVV10 single point in VASP, after a rough start in RPBE, 7 runs (120 to 122 atoms): 306 to 785 s each on 32 vCPUs (AMD EPYC).", "r²SCAN+rVV10 relaxation of a molecule in VASP, with the learned potential PET-MAD choosing the steps (2 atoms): 67 s on 8 vCPUs (AMD EPYC).", "r²SCAN+rVV10 single point of a molecule in VASP, after a rough start in RPBE (2 atoms): 107 s on 8 vCPUs (Intel Xeon).", "r²SCAN+rVV10 search for saddles and their ends in VASP, with the learned potential PET-MAD choosing the steps (122 atoms): 16,090 s on 32 vCPUs (AMD EPYC).", "rev-vdW-DF2 single point of a molecule in VASP, after a rough start in RPBE (2 atoms): 34 s on 8 vCPUs (AMD EPYC).", "RPBE single point of a molecule in VASP, after a rough start in RPBE (2 atoms): 19 s on 8 vCPUs (AMD EPYC).", "HSE06-D3(BJ) single point of a molecule in VASP, after a rough start in RPBE (2 atoms): 26 s on 8 vCPUs (AMD EPYC).", "rev-vdW-DF2 single point in VASP, after a rough start in RPBE, 4 runs (120 to 122 atoms): 312 to 566 s each on 16 vCPUs (AMD EPYC, Intel Xeon).", "RPBE single point in VASP, after a rough start in RPBE, 4 runs (120 to 122 atoms): 255 to 399 s each on 16 vCPUs (AMD EPYC).", "HSE06-D3(BJ) single point in VASP, after a rough start in RPBE, 4 runs (120 to 122 atoms): 1,776 to 3,349 s each on 32 vCPUs (AMD EPYC).", "r²SCAN+rVV10 force constants by finite differences in VASP, 4 runs (120 to 122 atoms): 6,027 to 12,777 s each on 32 vCPUs (AMD EPYC).", "r²SCAN+rVV10 force constants by finite differences in VASP (2 atoms): 358 s on 8 vCPUs (AMD EPYC)."]}